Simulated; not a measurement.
{"material": "amorphous SiO₂/largely crystalline HfO₂ with an oxide layer of 50% Lu and 50% Pa", "family": "dipole layers between amorphous silica and largely crystalline hafnia", "design": {"dopant": "Lu", "codopant": "Pa", "share": 50}, "added_cations_1e14_per_cm2": {"Lu": 3.63, "Pa": 3.63}, "method": "Learned potentials made this structure. NEP89 quenched the two films, and PET-MAD relaxed them, and then, with every mass set to 25 u, melted the middle of the stack at 5000 K, held it at 3200 K for 4.5 ps, cooled it to 1400 K in 9 ps and then to 100 K, and relaxed it. r²SCAN at 500 eV (PAW, Γ point, dipole correction) then relaxed it for up to 12 steps, towards 0.12 eV/Å. Atoms tagged 0 stayed where the potentials put them, and those tagged 2 moved as one body. The undoped stacks' and crystalline oxides' values were calculated beforehand in the DFT code, with the same PAW files. A threshold shift is the vacuum step of a blank, which is the same stack with a layer of HfO₂, less this stack's.", "check_against_measurements": "This method missed its check: for six elements, differences between mean shifts were 0.32 V off, where 0.25 was allowed and predicting no change gives 0.44. That supports a large change's direction, and not its size. The other quantities are unchecked. No measured shift was compared for Lu. No measured shift was compared for Pa.", "limits": "There is no silicon channel, gate metal or fixed charge, and the layer was put at the interface by hand. The potentials have no explicit long-range electrostatics. PET-MAD's energies favour large dipoles more than r²SCAN's do, so it probably exaggerates differences between layers. The slab's free faces can set its gap. The melt's height is fixed by an assumed volume for each oxide, which the added thickness mostly repeats.", "note": "This is one small glass. Its step scatters from glass to glass by 0.6 to 1.2 V, depending on the layer, so only the mean of many is a prediction. A state's shares are as the DFT code divides it among the atoms, and another division would give other shares.", "zero_of_the_shifts": "The blank only adds HfO₂ to HfO₂, which should shift nothing, yet its vacuum step lies 0.26 ± 0.05 V from that of the stack with no layer, for an unknown cause. So the zero of these shifts is unsure by about that much, and those from the blank were mostly more negative than the measured ones.", "threshold_shift_of_all_cells_V": {"mean": 0.011, "standard_error": 0.061, "cells": 128, "mean_from_the_stack_with_no_layer": 0.276}, "r2SCAN": {"vacuum_step_hafnia_less_silica_eV": -1.208, "slab_gap_eV": 2.529, "highest_filled_state_shares": {"Si": 0.01, "O": 0.89, "Hf": 0.03, "Pa": 0.07, "Lu": 0.01}, "lowest_empty_state_shares": {"Si": 0.0, "O": 0.09, "Hf": 0.0, "Pa": 0.9, "Lu": 0.0}, "threshold_shift_V": -0.587, "largest_force_left_eV_per_angstrom": 0.033, "dopants": {"Lu": {"effective_coordination_number": 4.8, "oxygen_bond_angstrom": 2.176, "share_of_its_oxygens_on_Si": 0.42, "share_of_its_oxygens_on_Hf": 0.63}, "Pa": {"effective_coordination_number": 4.88, "oxygen_bond_angstrom": 2.141, "share_of_its_oxygens_on_Si": 0.3, "share_of_its_oxygens_on_Hf": 0.65}}, "Si_O_Si_bridges": 40, "oxygens_on_one_Si": 16, "O_O_bonds": 0}, "structure_from_the_learned_potentials": {"cell_angstrom": [10.5, 10.5, 29.0], "elements": "Si O O Si O O Si O O O O O O O O O O O Si Si O Si O O O O Si Si O O Si O O Si Si O Si O Si Si O O O O Si Si O O O O O O O Si Si O O O Si Si Si O O Si O O O Si O O O Si O O O O Hf O O O O Hf O O O O Hf O O O O O O Hf O Hf O O Hf O O O O Hf Hf Hf Hf Hf O Hf Hf Hf Hf O Hf Hf Hf O Hf O O O O Hf O Hf O O O O O O O O O O Hf O O Hf O Hf O O Pa O O Lu O O O O O O O O O Lu O Lu Pa Lu O Pa O O Pa O", "tags": "001001101000110110010000100110111011001001111000011011011100100101110101111211211112112222121222212212221121211121221122111221112212122211222112111111111111111111111111", "positions_angstrom": [[9.808, 4.388, 5.947], [6.827, 3.411, 7.74], [8.95, 6.116, 11.875], [0.954, 9.727, 6.394], [6.502, 7.398, 5.398], [4.966, 7.106, 9.777], [2.998, 4.502, 9.112], [2.878, 5.903, 8.302], [8.309, 7.707, 9.748], [0.759, 0.532, 5.408], [5.803, 4.938, 5.95], [9.678, 7.114, 7.402], [5.527, 2.205, 12.647], [3.218, 1.54, 11.744], [9.866, 4.404, 7.561], [2.745, 8.154, 9.192], [9.793, 9.445, 16.236], [4.779, 7.23, 7.235], [6.358, 0.833, 6.382], [6.712, 2.105, 11.538], [8.28, 4.0, 5.552], [10.03, 7.358, 5.839], [0.396, 3.266, 5.454], [7.738, 0.859, 7.281], [6.319, 4.657, 10.001], [0.888, 8.255, 5.713], [6.811, 3.658, 6.144], [10.416, 6.272, 11.173], [2.296, 9.715, 11.167], [4.859, 0.7, 7.098], [0.044, 4.177, 8.989], [2.939, 7.212, 11.81], [2.594, 0.119, 20.197], [3.263, 0.778, 7.532], [5.866, 3.476, 9.072], [3.113, 4.785, 10.714], [3.914, 7.117, 8.578], [10.159, 9.804, 7.416], [4.231, 1.291, 13.018], [6.037, 6.415, 6.593], [4.265, 3.652, 8.559], [6.11, 2.146, 10.004], [4.591, 10.193, 13.015], [1.593, 3.744, 8.842], [2.642, 5.565, 12.058], [0.844, 1.93, 6.259], [7.196, 6.24, 7.752], [6.655, 10.052, 5.401], [10.175, 5.834, 5.272], [1.154, 1.301, 10.129], [10.399, 5.596, 9.72], [2.39, 1.992, 6.822], [0.546, 7.783, 10.881], [2.577, 0.692, 10.553], [7.415, 8.677, 5.795], [9.479, 8.819, 13.12], [9.813, 3.115, 9.995], [3.374, 0.761, 9.149], [9.21, 0.554, 7.928], [8.287, 7.394, 8.17], [10.165, 1.647, 10.528], [6.299, 2.237, 5.537], [8.869, 8.301, 5.151], [2.158, 8.186, 10.703], [10.222, 1.77, 7.458], [3.971, 0.692, 17.625], [7.361, 0.587, 11.642], [3.985, 9.718, 16.886], [7.6, 8.695, 7.438], [9.222, 0.573, 9.605], [2.43, 9.941, 7.062], [10.052, 1.752, 13.746], [6.136, 8.075, 20.099], [7.838, 3.181, 11.919], [0.665, 0.566, 17.735], [6.075, 9.026, 23.838], [0.787, 8.669, 17.385], [5.065, 9.554, 15.696], [2.577, 9.028, 23.84], [4.573, 3.253, 19.061], [0.53, 7.078, 16.266], [0.776, 1.084, 19.692], [6.718, 8.491, 11.842], [4.322, 6.623, 21.835], [6.195, 5.838, 16.465], [2.199, 2.5, 19.282], [4.32, 2.625, 23.412], [9.573, 6.587, 23.797], [0.824, 9.347, 22.026], [2.574, 3.773, 23.849], [0.728, 5.031, 18.262], [6.071, 1.332, 23.782], [2.242, 3.704, 16.506], [2.574, 10.462, 22.306], [0.816, 1.377, 21.827], [6.076, 10.463, 22.31], [4.32, 1.372, 21.826], [8.111, 0.711, 17.736], [9.575, 10.467, 22.312], [9.575, 9.03, 23.844], [9.91, 7.799, 18.978], [4.325, 9.345, 22.021], [7.824, 1.376, 21.83], [4.325, 7.879, 23.416], [8.572, 4.541, 13.246], [7.91, 1.236, 19.606], [0.821, 2.625, 23.417], [6.093, 7.83, 16.476], [6.068, 3.774, 23.839], [7.916, 7.022, 19.489], [6.043, 4.512, 18.125], [9.503, 0.955, 16.427], [7.826, 7.879, 23.417], [5.773, 6.245, 12.831], [6.072, 5.213, 22.316], [2.572, 5.214, 22.322], [9.291, 4.012, 18.624], [9.76, 2.473, 19.758], [0.824, 7.881, 23.421], [9.572, 1.334, 23.787], [6.956, 4.217, 14.296], [2.568, 5.45, 20.187], [9.333, 5.706, 14.726], [9.574, 5.217, 22.323], [7.827, 6.625, 21.834], [0.769, 6.512, 19.727], [7.978, 5.472, 18.183], [2.07, 7.841, 18.908], [7.824, 4.099, 22.029], [7.828, 9.348, 22.024], [6.007, 0.572, 20.061], [2.574, 6.586, 23.793], [7.083, 8.085, 14.745], [2.57, 1.332, 23.777], [0.823, 4.1, 22.034], [6.077, 6.583, 23.787], [2.78, 4.209, 18.42], [4.191, 5.712, 18.146], [4.319, 4.096, 22.024], [7.822, 2.627, 23.416], [9.571, 3.776, 23.849], [4.168, 1.365, 19.592], [8.761, 1.19, 14.535], [0.82, 6.628, 21.839], [5.193, 8.2, 13.431], [7.455, 8.02, 17.826], [9.543, 0.029, 20.214], [2.42, 1.592, 16.042], [10.023, 1.228, 12.116], [9.759, 3.176, 16.83], [3.656, 1.806, 14.412], [6.088, 5.572, 19.995], [2.443, 9.528, 16.435], [10.141, 3.376, 13.718], [3.267, 4.982, 13.396], [7.399, 3.091, 18.868], [4.455, 7.057, 15.019], [6.629, 6.466, 10.781], [0.719, 1.289, 14.798], [0.4, 4.834, 15.922], [8.543, 9.412, 11.515], [9.221, 7.799, 15.004], [5.072, 3.618, 16.474], [5.069, 4.783, 14.779], [0.997, 5.521, 12.135], [4.57, 8.546, 17.873], [4.37, 7.237, 19.661], [9.513, 5.458, 20.23]]}, "structure_after_r2SCAN": {"cell_angstrom": [10.5, 10.5, 29.0], "elements": "Si O O Si O O Si O O O O O O O O O O O Si Si O Si O O O O Si Si O O Si O O Si Si O Si O Si Si O O O O Si Si O O O O O O O Si Si O O O Si Si Si O O Si O O O Si O O O Si O O O O Hf O O O O Hf O O O O Hf O O O O O O Hf O Hf O O Hf O O O O Hf Hf Hf Hf Hf O Hf Hf Hf Hf O Hf Hf Hf O Hf O O O O Hf O Hf O O O O O O O O O O Hf O O Hf O Hf O O Pa O O Lu O O O O O O O O O Lu O Lu Pa Lu O Pa O O Pa O", "tags": "001001101000110110010000100110111011001001111000011011011100100101110101111211211112112222121222212212221121211121221122111221112212122211222112111111111111111111111111", "positions_angstrom": [[9.808, 4.388, 5.947], [6.827, 3.411, 7.74], [8.874, 6.073, 11.73], [0.954, 9.727, 6.394], [6.502, 7.398, 5.398], [4.963, 7.117, 9.769], [2.995, 4.499, 9.1], [2.878, 5.903, 8.302], [8.303, 7.726, 9.737], [0.759, 0.532, 5.408], [5.803, 4.938, 5.95], [9.678, 7.114, 7.402], [5.435, 2.243, 12.552], [3.086, 1.624, 11.653], [9.866, 4.404, 7.561], [2.735, 8.157, 9.174], [9.59, 9.428, 16.043], [4.779, 7.23, 7.235], [6.358, 0.833, 6.382], [6.639, 2.058, 11.464], [8.28, 4.0, 5.552], [10.03, 7.358, 5.839], [0.396, 3.266, 5.454], [7.738, 0.859, 7.281], [6.3, 4.61, 10.024], [0.888, 8.255, 5.713], [6.811, 3.658, 6.144], [10.352, 6.318, 11.085], [2.239, 9.734, 11.13], [4.859, 0.7, 7.098], [0.067, 4.188, 8.969], [2.867, 7.234, 11.78], [2.296, 0.075, 19.943], [3.263, 0.778, 7.532], [5.852, 3.459, 9.055], [3.068, 4.799, 10.7], [3.914, 7.117, 8.578], [10.159, 9.804, 7.416], [4.13, 1.309, 12.882], [6.037, 6.415, 6.593], [4.265, 3.652, 8.559], [6.053, 2.093, 9.932], [4.524, 10.228, 12.744], [1.602, 3.73, 8.815], [2.542, 5.582, 12.018], [0.844, 1.93, 6.259], [7.196, 6.24, 7.752], [6.655, 10.052, 5.401], [10.175, 5.834, 5.272], [1.085, 1.247, 9.99], [10.432, 5.633, 9.646], [2.39, 1.992, 6.822], [0.48, 7.831, 10.808], [2.509, 0.7, 10.488], [7.415, 8.677, 5.795], [9.403, 8.753, 13.027], [9.831, 3.145, 9.99], [3.381, 0.749, 9.14], [9.21, 0.554, 7.928], [8.287, 7.394, 8.17], [10.127, 1.645, 10.454], [6.299, 2.237, 5.537], [8.869, 8.301, 5.151], [2.1, 8.21, 10.659], [10.222, 1.77, 7.458], [3.755, 0.605, 17.415], [7.237, 0.526, 11.581], [3.769, 9.655, 16.638], [7.6, 8.695, 7.438], [9.15, 0.585, 9.58], [2.43, 9.941, 7.062], [9.958, 1.706, 13.6], [5.857, 8.007, 19.772], [7.842, 3.053, 11.797], [0.467, 0.57, 17.496], [5.775, 8.996, 23.58], [0.59, 8.67, 17.181], [4.842, 9.532, 15.434], [2.277, 8.999, 23.582], [4.311, 3.177, 18.766], [0.358, 7.058, 16.107], [0.492, 1.064, 19.462], [6.725, 8.453, 11.831], [4.021, 6.593, 21.578], [5.966, 5.833, 16.258], [1.944, 2.474, 19.141], [4.02, 2.596, 23.154], [9.273, 6.557, 23.539], [0.523, 9.318, 21.769], [2.273, 3.744, 23.591], [0.47, 4.996, 18.031], [5.771, 1.303, 23.525], [2.04, 3.616, 16.349], [2.274, 10.433, 22.048], [0.516, 1.348, 21.569], [5.775, 10.434, 22.052], [4.019, 1.343, 21.568], [7.857, 0.665, 17.49], [9.275, 10.438, 22.055], [9.275, 9.001, 23.586], [9.664, 7.788, 18.761], [4.024, 9.316, 21.763], [7.524, 1.347, 21.572], [4.025, 7.85, 23.158], [8.569, 4.474, 13.069], [7.629, 1.204, 19.35], [0.521, 2.596, 23.159], [5.894, 7.812, 16.286], [5.768, 3.744, 23.581], [7.678, 6.991, 19.241], [5.787, 4.432, 17.864], [9.285, 0.937, 16.234], [7.526, 7.85, 23.159], [5.584, 6.22, 12.684], [5.772, 5.184, 22.058], [2.272, 5.185, 22.064], [9.027, 3.981, 18.372], [9.477, 2.454, 19.519], [0.524, 7.852, 23.164], [9.271, 1.305, 23.529], [6.929, 4.241, 14.07], [2.31, 5.438, 19.937], [9.237, 5.666, 14.537], [9.273, 5.187, 22.065], [7.527, 6.596, 21.576], [0.496, 6.489, 19.48], [7.702, 5.437, 17.959], [1.836, 7.822, 18.716], [7.524, 4.07, 21.772], [7.528, 9.318, 21.766], [5.725, 0.536, 19.816], [2.274, 6.557, 23.535], [6.896, 8.09, 14.575], [2.269, 1.302, 23.52], [0.523, 4.071, 21.777], [5.777, 6.554, 23.529], [2.514, 4.152, 18.243], [3.916, 5.636, 17.874], [4.019, 4.067, 21.766], [7.522, 2.598, 23.158], [9.271, 3.747, 23.591], [3.885, 1.316, 19.372], [8.602, 1.226, 14.325], [0.519, 6.598, 21.581], [5.035, 8.243, 13.27], [7.302, 8.0, 17.564], [9.26, 0.001, 19.951], [2.243, 1.534, 15.878], [9.963, 1.131, 12.002], [9.545, 3.139, 16.6], [3.522, 1.729, 14.28], [5.751, 5.512, 19.748], [2.228, 9.484, 16.189], [10.137, 3.32, 13.543], [3.079, 4.952, 13.369], [7.141, 3.046, 18.595], [4.316, 7.049, 14.773], [6.619, 6.444, 10.762], [0.573, 1.162, 14.634], [0.279, 4.801, 15.743], [8.482, 9.425, 11.45], [9.022, 7.751, 14.876], [4.971, 3.568, 16.161], [5.02, 4.792, 14.524], [0.901, 5.573, 12.075], [4.33, 8.456, 17.594], [4.099, 7.128, 19.4], [9.237, 5.44, 19.972]]}, "run_times": ["melt and quench of 2 cells with the learned potential PET-MAD, 64 runs (168 atoms): 2,762 to 5,632 s each on 4 vCPUs (AMD EPYC, Intel Xeon).", "r²SCAN relaxation, 128 runs (168 atoms): 359 to 2,607 s each on 16 vCPUs (AMD EPYC, Intel Xeon).", "HSE06 single point, 4 runs (168 atoms): 468 to 1,078 s each on 16 vCPUs (AMD EPYC, Intel Xeon)."]}